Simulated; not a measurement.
{"formula": "CaCu4Sb2", "space_group": "R-3m", "property": "Mössbauer parameters", "of": {"nucleus": "121Sb"}, "method": {"name": "r²SCAN", "program": "dft", "known_error": "In our tests its isomer shifts missed 16 measured ones by 0.5 mm/s on average, and its quadrupole couplings missed 83 measured ones of various elements, three of them Sb's, by 10% in the median."}, "notes": ["The parameters are for atoms at rest. Velocities are for the γ ray of 37.13 keV. The coupling is eQVzz, for the ground level's tabulated quadrupole moment Q of −543 mb (Stone, IAEA, INDC(NDS)-0833, 2021).", "The isomer shift is against InSb, from the density at the nucleus by a straight line that is fitted to the measured shifts of 16 sites. In our tests that line put InSb itself at +0.47 mm/s, and not at zero. How well it ranks similar crystals hasn't been tested.", "Spin–orbit coupling is left out, which can move the gradients at and beside Sb. In our tests it moved some heavy elements' by next to nothing, and Bi's in Bi₂Se₃ by over half."], "caution": "The crystal's structure or ground state is in some doubt; see the notes after the results.", "structure": {"cell": {"a": 4.305, "c": 23.971}, "sites": [["Ca", "3a", 0, 0, 0], ["Cu", "6c", 0, 0, 0.1416], ["Cu", "6c", 0, 0, 0.4463], ["Sb", "6c", 0, 0, 0.2515]], "relaxed_in": "r²SCAN", "starting_structure": "a calculated one from the Alexandria database"}, "values": {"sites": {"Sb": {"isomer_shift_mm_per_s": 1.6, "quadrupole_coupling_mm_per_s": -0.8, "Vzz_1e21_V_per_m2": 1.82, "asymmetry": 0, "Vzz_axis": "along c (towards a neighbouring Cu)"}}}, "ground_state": {"method": "r²SCAN", "program": "dft", "energy_above_hull_meV_per_atom": 58, "magnetic_order": "none"}, "notes_on_the_results": {"notes": ["By Löwdin's projections, Sb's valence shell holds 1.61 s and 4.18 p electrons, of which the p orbital along the axis of Vzz holds 1.39 electrons, and the two across it 1.40 each on average. These counts move charge from anions to cations, so they compare only between sites with like neighbours, and to about 0.03 electron. In our tests an imbalance of under 0.2 electron followed the gradient poorly. In a few test crystals an s electron was worth about −19 mm/s of shift, and a p electron +1.", "The remaining notes are on the crystal's structure and ground state.", "Learned potentials relaxed some other structures of this formula and put them higher, and DFT didn't calculate them, so one may still be lower."]}, "run_times": {"this_property": ["r²SCAN single point with electric field gradients (7 atoms, 3,200 k-points): 15 s on 16 vCPUs (AMD EPYC).", "r²SCAN single point with electric field gradients (7 atoms, 1,728 k-points): 33 s on 4 vCPUs (AMD EPYC).", "r²SCAN single point (7 atoms, 864 k-points): 26 s on 4 vCPUs (AMD EPYC).", "Together these used 7.9 vCPU-minutes."]}}